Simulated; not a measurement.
{"material": "amorphous Al₆₅P₂₂K₈Ca₅ oxide", "family": "silicate glasses and oxynitrides", "design": {"base": "Al", "second": "P", "second_percent": 22, "third": "K", "third_percent": 8, "fourth": "Ca", "fourth_percent": 5, "nitrogen": 0}, "nominal_atomic_percent": {"Al": 24.86, "Ca": 1.91, "K": 3.06, "O": 61.76, "P": 8.41}, "method": "One cell of this glass, which learned potentials quenched from the melt and DFT then relaxed. One cell's values scatter about the glass's. Springs kept the hot anions from pairing. So fast a quench leaves more disorder than a real glass has, and the composition may really crystallise or unmix. VASP then calculated the cells in r²SCAN+rVV10 at one k-point, without spin. A cell counts as relaxed if no force is over 0.15 eV/Å. A learned potential proposes how the ions follow a strain or a field, and directions in which it slides are pinned. That can leave one cell's modulus a fifth too high. The moduli are Voigt's averages, an upper bound. Neighbours are counted within 1.32 times the cation's usual distance to its three nearest anions, and their means are over the cations. The mean bond length averages each kind of bond's median. The formation energy is from the elements' crystals and molecules, whose runs had their own cutoff and k-meshes, with no correction. The electrons' responses are plain r²SCAN's. The spectrum is of independent electrons on a finer mesh, with the empty bands raised by HSE06's shift. Tauc's line is fitted where α is 30,000 to 200,000 per cm, and no gap is given where it ends well below the cells' lowest transitions. The index is at 633 nm, from ε∞ in a finite field, with that spectrum's dispersion.", "check_against_measurements": {"summary": "Against measurements on dense films and bulk glasses of oxides and oxynitrides, this method's mean error, and its root-mean-square error in a change, were: density 1% low and 5% (45 cases); Young's modulus 18% low and 21% (29 cases); index 1% high and 3% (34 cases); dielectric constant κ 3% low and 37% (76 cases); Tauc gap 13% low and 23% (31 cases, and 1 with no value). Over amorphous materials of all sorts, they were 1% high and 2% for 50 bond lengths, and 1% high and 13% for 53 coordination numbers. No formation energy or thermal conductivity was compared.", "properties": {"density": {"bar": "met", "least_change_taken_as_resolved": "12%"}, "Young's modulus": {"bar": "missed, with an error in a change of 21% (23% among films), against a bar of 11% and 64% for predicting no change", "least_change_taken_as_resolved": "26%"}, "refractive index": {"bar": "missed, with an error in a change of 4.1% among films, against a bar of 3.5% and 19% for predicting no change", "least_change_taken_as_resolved": "7%"}, "dielectric constant κ": {"bar": "missed, with an error in a change of 37% (45% among films), against a bar of 15% and 90% for predicting no change", "least_change_taken_as_resolved": "57%"}, "Tauc gap": {"bar": "missed, with an error in a change of 23%, against a bar of 9% and 39% for predicting no change", "least_change_taken_as_resolved": "26%"}, "mean bond length": {"bar": "missed, with an error in a change of 2.7% among films, against a bar of 2% and 22% for predicting no change", "least_change_taken_as_resolved": "4%"}, "mean coordination number": {"bar": "missed, with an error in a change of 13% (15% among films), against a bar of 10% and 69% for predicting no change", "least_change_taken_as_resolved": "17%"}}}, "atoms_in_the_cell": {"Al": 25, "Ca": 2, "K": 3, "O": 61, "P": 8}, "density_g_per_cm3": 2.862, "youngs_modulus_gpa": 85.516, "mean_coordination": 4.816, "mean_bond_length_angstrom": 1.958, "formation_energy_ev_per_atom": -2.984, "bulk_modulus_gpa": 58.232, "shear_modulus_gpa": 34.064, "failures": [], "structure_from_the_learned_potential": {"cubic_cell_side_angstrom": 10.678, "positions_angstrom": {"Al": [[2.875, 5.582, 6.447], [8.04, 7.586, 1.04], [8.266, 6.69, 4.27], [6.513, 8.812, 3.853], [0.253, 6.825, 5.515], [1.642, 4.637, 0.54], [7.379, 0.75, 5.018], [3.185, 8.162, 5.997], [8.654, 0.066, 7.379], [3.549, 2.706, 7.066], [9.644, 0.386, 1.964], [5.417, 0.041, 6.707], [4.32, 9.296, 8.654], [6.245, 6.868, 9.668], [1.154, 4.513, 8.205], [9.617, 5.595, 10.062], [0.357, 2.078, 8.462], [9.497, 4.926, 7.131], [7.786, 4.689, 1.159], [8.401, 7.4, 7.484], [5.931, 6.421, 6.294], [6.988, 9.999, 9.768], [4.427, 3.98, 9.878], [3.532, 6.386, 9.509], [10.02, 10.538, 9.661]], "Ca": [[0.786, 8.353, 1.047], [2.871, 4.819, 3.681]], "K": [[3.328, 0.63, 3.775], [7.113, 2.795, 8.672], [0.214, 2.462, 5.487]], "O": [[4.129, 6.548, 3.327], [6.144, 10.13, 5.098], [8.335, 0.281, 9.247], [10.177, 3.559, 8.113], [0.41, 1.379, 10.127], [7.829, 4.957, 4.132], [10.282, 0.658, 7.86], [4.274, 9.272, 6.9], [4.453, 3.05, 8.478], [6.46, 10.558, 0.7], [10.468, 8.573, 5.264], [9.225, 6.139, 8.432], [3.125, 3.982, 5.839], [8.506, 4.279, 10.345], [1.053, 5.594, 1.914], [7.291, 8.327, 10.211], [7.146, 2.544, 4.618], [7.889, 7.827, 2.859], [9.355, 4.704, 2.107], [2.666, 5.473, 8.182], [8.211, 1.458, 1.644], [0.611, 4.979, 9.884], [6.153, 4.641, 5.898], [2.687, 9.8, 9.083], [4.161, 3.311, 2.738], [7.357, 10.473, 3.111], [0.975, 0.122, 5.058], [5.689, 10.359, 8.648], [4.656, 7.812, 9.505], [0.495, 5.342, 6.687], [0.558, 4.141, 3.779], [6.587, 3.833, 2.097], [10.172, 6.401, 3.764], [8.456, 3.801, 6.262], [4.236, 6.704, 6.394], [1.889, 2.924, 0.752], [5.088, 2.876, 0.402], [5.741, 1.514, 2.383], [9.612, 6.973, 0.518], [5.211, 5.458, 9.42], [2.782, 8.229, 1.994], [3.393, 8.762, 4.367], [0.127, 1.693, 1.93], [6.752, 7.399, 5.031], [3.228, 5.076, 0.065], [2.103, 0.384, 1.077], [0.301, 9.087, 9.235], [1.814, 8.23, 7.327], [9.12, 0.111, 5.346], [2.021, 6.702, 5.305], [9.77, 9.969, 0.649], [9.069, 6.539, 5.994], [5.18, 8.729, 2.711], [6.751, 6.868, 7.815], [6.977, 6.207, 0.676], [10.121, 9.955, 3.238], [2.035, 7.483, 9.751], [7.187, 0.894, 6.791], [4.274, 1.314, 6.339], [8.571, 9.048, 7.482], [1.845, 2.804, 7.898]], "P": [[6.947, 0.646, 1.888], [7.346, 3.964, 5.191], [10.432, 10.012, 4.754], [10.569, 5.141, 2.889], [1.694, 8.662, 8.794], [5.341, 3.006, 1.896], [1.223, 1.55, 0.859], [3.829, 8.008, 3.055]]}}, "structure_relaxed_by_dft": {"cubic_cell_side_angstrom": 10.673, "positions_angstrom": {"Al": [[2.858, 5.583, 6.441], [8.023, 7.579, 1.04], [8.259, 6.683, 4.266], [6.504, 8.803, 3.861], [0.246, 6.823, 5.502], [1.643, 4.658, 0.531], [7.367, 0.738, 5.009], [3.181, 8.164, 6.001], [8.645, 0.065, 7.37], [3.544, 2.701, 7.063], [9.665, 0.397, 1.955], [5.412, 0.039, 6.708], [4.319, 9.301, 8.663], [6.243, 6.854, 9.66], [1.152, 4.512, 8.201], [9.607, 5.592, 10.057], [0.362, 2.074, 8.455], [9.492, 4.927, 7.126], [7.783, 4.68, 1.171], [8.394, 7.394, 7.48], [5.919, 6.41, 6.29], [6.986, 9.996, 9.771], [4.421, 3.976, 9.875], [3.534, 6.383, 9.497], [10.02, 10.532, 9.649]], "Ca": [[0.778, 8.324, 1.046], [2.881, 4.822, 3.684]], "K": [[3.325, 0.635, 3.776], [7.108, 2.808, 8.655], [0.216, 2.455, 5.478]], "O": [[4.122, 6.552, 3.305], [6.138, 10.103, 5.113], [8.331, 0.278, 9.245], [10.177, 3.559, 8.107], [0.437, 1.366, 10.114], [7.825, 4.95, 4.13], [10.271, 0.659, 7.856], [4.268, 9.269, 6.91], [4.443, 3.036, 8.48], [6.49, 10.545, 0.717], [10.448, 8.563, 5.244], [9.219, 6.14, 8.431], [3.121, 3.979, 5.836], [8.509, 4.269, 10.353], [1.041, 5.602, 1.908], [7.281, 8.319, 10.206], [7.143, 2.539, 4.624], [7.879, 7.822, 2.857], [9.349, 4.691, 2.117], [2.661, 5.472, 8.176], [8.218, 1.458, 1.67], [0.608, 4.997, 9.871], [6.141, 4.634, 5.884], [2.683, 9.798, 9.079], [4.159, 3.301, 2.745], [7.339, 10.478, 3.139], [0.979, 0.102, 5.076], [5.69, 10.36, 8.652], [4.655, 7.806, 9.498], [0.499, 5.345, 6.678], [0.573, 4.136, 3.766], [6.578, 3.83, 2.104], [10.162, 6.382, 3.767], [8.448, 3.808, 6.261], [4.226, 6.7, 6.396], [1.884, 2.948, 0.72], [5.085, 2.881, 0.407], [5.745, 1.515, 2.375], [9.594, 6.963, 0.521], [5.211, 5.448, 9.406], [2.767, 8.249, 2.005], [3.395, 8.756, 4.371], [0.158, 1.694, 1.915], [6.742, 7.385, 5.028], [3.233, 5.086, 0.065], [2.159, 0.424, 1.071], [0.305, 9.082, 9.223], [1.813, 8.226, 7.325], [9.118, 0.106, 5.354], [2.016, 6.706, 5.296], [9.778, 9.967, 0.645], [9.06, 6.532, 5.991], [5.171, 8.733, 2.712], [6.747, 6.853, 7.808], [6.968, 6.194, 0.673], [10.116, 9.975, 3.242], [2.038, 7.482, 9.744], [7.178, 0.89, 6.786], [4.269, 1.31, 6.331], [8.555, 9.043, 7.476], [1.845, 2.803, 7.888]], "P": [[6.955, 0.644, 1.905], [7.342, 3.959, 5.188], [10.424, 10.007, 4.757], [10.565, 5.134, 2.886], [1.697, 8.659, 8.791], [5.335, 3.003, 1.9], [1.252, 1.562, 0.841], [3.822, 8.015, 3.052]]}}, "run_times": ["melt and quench on the learned potential PET-MAD-S 1.6 (with VASP's single points, to correct its pressure), 6 runs (99 to 100 atoms): 3,510 to 6,638 s each on 4 vCPUs (AMD EPYC, Intel Xeon).", "r²SCAN+rVV10 relaxation in VASP, 6 runs (99 to 100 atoms): 207 to 819 s each on 16 vCPUs (AMD EPYC, Intel Xeon).", "r²SCAN response to a field in VASP, 4 runs (99 to 100 atoms): 477 to 1,092 s each on 16 vCPUs (AMD EPYC, Intel Xeon).", "r²SCAN+rVV10 force constants in VASP, 4 runs (99 to 100 atoms): 457 to 637 s each on 16 vCPUs (AMD EPYC, Intel Xeon).", "r²SCAN+rVV10 elastic constants in VASP, 6 runs (99 to 100 atoms): 624 to 2,132 s each on 16 vCPUs (AMD EPYC, Intel Xeon).", "HSE06 levels in VASP, 4 runs (99 to 100 atoms): 132 to 198 s each on 16 vCPUs (AMD EPYC, Intel Xeon).", "r²SCAN optical spectrum in VASP, 4 runs (99 to 100 atoms): 361 to 619 s each on 16 vCPUs (AMD EPYC, Intel Xeon)."]}